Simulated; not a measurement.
{"material": "amorphous SiO₂/largely crystalline HfO₂ with an oxide layer of 75% Sc and 25% Ag", "family": "dipole layers between amorphous silica and largely crystalline hafnia", "design": {"dopant": "Sc", "codopant": "Ag", "share": 25}, "added_cations_1e14_per_cm2": {"Ag": 1.81, "Sc": 5.44}, "method": "Learned potentials made this structure. NEP89 quenched the two films, and PET-MAD relaxed them, and then, with every mass set to 25 u, melted the middle of the stack at 5000 K, held it at 3200 K for 4.5 ps, cooled it to 1400 K in 9 ps and then to 100 K, and relaxed it. r²SCAN at 500 eV (PAW, Γ point, dipole correction) then relaxed it for up to 12 steps, towards 0.12 eV/Å. Atoms tagged 0 stayed where the potentials put them, and those tagged 2 moved as one body. The undoped stacks' and crystalline oxides' values were calculated beforehand in the DFT code, with the same PAW files. A threshold shift is the vacuum step of a blank, which is the same stack with a layer of HfO₂, less this stack's.", "check_against_measurements": "This method missed its check: for six elements, differences between mean shifts were 0.32 V off, where 0.25 was allowed and predicting no change gives 0.44. That supports a large change's direction, and not its size. The other quantities are unchecked. No measured shift was compared for Ag. Measured with Sc alone, in other stacks: −0.05 V for a whole film of its oxide, with fixed charge taken out (Adachi et al., ECS Transactions 11(4), 157, 2007).", "limits": "There is no silicon channel, gate metal or fixed charge, and the layer was put at the interface by hand. The potentials have no explicit long-range electrostatics. PET-MAD's energies favour large dipoles more than r²SCAN's do, so it probably exaggerates differences between layers. The slab's free faces can set its gap. The melt's height is fixed by an assumed volume for each oxide, which the added thickness mostly repeats.", "note": "This is one small glass. Its step scatters from glass to glass by 0.6 to 1.2 V, depending on the layer, so only the mean of many is a prediction. A state's shares are as the DFT code divides it among the atoms, and another division would give other shares.", "zero_of_the_shifts": "The blank only adds HfO₂ to HfO₂, which should shift nothing, yet its vacuum step lies 0.26 ± 0.05 V from that of the stack with no layer, for an unknown cause. So the zero of these shifts is unsure by about that much, and those from the blank were mostly more negative than the measured ones.", "threshold_shift_of_all_cells_V": {"mean": -0.388, "standard_error": 0.074, "cells": 125, "mean_from_the_stack_with_no_layer": -0.122}, "r2SCAN": {"vacuum_step_hafnia_less_silica_eV": -1.268, "slab_gap_eV": 3.406, "highest_filled_state_shares": {"O": 0.42, "Si": 0.01, "Hf": 0.01, "Sc": 0.02, "Ag": 0.54}, "lowest_empty_state_shares": {"O": 0.45, "Si": 0.04, "Hf": 0.08, "Sc": 0.16, "Ag": 0.27}, "threshold_shift_V": -0.121, "largest_force_left_eV_per_angstrom": 0.09, "dopants": {"Ag": {"effective_coordination_number": 2.73, "oxygen_bond_angstrom": 2.269, "share_of_its_oxygens_on_Si": 0.86, "share_of_its_oxygens_on_Hf": 0.14}, "Sc": {"effective_coordination_number": 4.82, "oxygen_bond_angstrom": 2.075, "share_of_its_oxygens_on_Si": 0.46, "share_of_its_oxygens_on_Hf": 0.62}}, "Si_O_Si_bridges": 40, "oxygens_on_one_Si": 16, "O_O_bonds": 0}, "structure_from_the_learned_potentials": {"cell_angstrom": [10.5, 10.5, 29.0], "elements": "O O O Si O O Si Si O O O O O O Si O O Si Si O O O Si O O Si Si Si Si O O O Si Si O O O O O O O O O Si O Si O O O O O O Si Si Si O Si O Si O Si O O Si O Si Si O O O O O O O Hf O O O Hf O O O Hf O O O O Hf Hf Hf O Hf Hf Hf O Hf Hf O Hf O Hf Hf O O O Hf Hf O O O O O Hf O O O Hf O O O Hf Hf O Hf O Hf Hf O O O O O O O O O Hf O O O O O O O Sc Sc Ag O O O O Sc Sc O O Sc Sc O O Ag O O", "tags": "001010111011001110000110000011110101011110001100110011000111111100001100212122211211121222112121112111212212211112122212222121111112221122221212111111111111111111", "positions_angstrom": [[1.993, 1.491, 9.008], [4.124, 2.274, 7.611], [2.02, 8.648, 12.328], [9.264, 4.665, 6.086], [8.358, 9.139, 10.268], [5.684, 2.677, 5.579], [4.909, 9.512, 9.567], [3.652, 3.982, 11.508], [8.062, 1.126, 10.185], [8.797, 4.752, 7.641], [7.13, 9.386, 12.497], [0.864, 5.736, 9.82], [2.145, 7.383, 8.071], [10.11, 0.345, 8.763], [6.653, 4.662, 11.17], [10.046, 9.444, 12.276], [3.435, 3.345, 10.008], [0.971, 0.713, 8.0], [4.201, 2.12, 6.005], [4.209, 0.537, 5.643], [8.827, 8.846, 6.096], [3.626, 2.921, 12.776], [8.661, 10.427, 9.324], [0.707, 1.694, 6.718], [6.186, 9.282, 6.076], [2.077, 8.446, 6.838], [9.853, 7.606, 6.406], [4.667, 9.713, 6.464], [3.746, 1.436, 13.452], [4.529, 8.862, 12.781], [6.761, 4.64, 9.503], [7.187, 3.182, 11.674], [0.854, 7.152, 9.036], [8.484, 2.432, 11.036], [7.365, 2.613, 7.71], [5.064, 4.757, 11.522], [4.688, 10.034, 8.052], [5.884, 8.219, 10.001], [0.294, 6.815, 12.114], [0.713, 8.363, 10.095], [3.082, 0.532, 12.226], [10.065, 7.369, 8.032], [2.804, 2.816, 5.432], [7.881, 3.848, 8.628], [3.471, 9.319, 10.279], [0.013, 1.142, 18.615], [1.689, 9.894, 7.443], [1.978, 3.761, 7.709], [10.314, 4.45, 12.136], [7.542, 5.757, 11.951], [3.549, 8.567, 6.163], [7.71, 10.076, 8.099], [3.335, 9.426, 11.896], [0.884, 5.398, 11.425], [2.926, 2.761, 8.578], [8.186, 3.61, 5.413], [1.425, 3.113, 6.324], [5.828, 0.012, 10.479], [10.475, 8.724, 15.045], [9.358, 1.797, 12.242], [6.851, 9.244, 10.904], [1.559, 8.561, 15.127], [5.249, 0.955, 13.816], [0.57, 8.393, 11.704], [9.304, 6.249, 5.67], [7.235, 2.443, 6.088], [7.643, 9.903, 6.489], [7.726, 0.898, 5.797], [8.976, 3.377, 9.785], [2.422, 5.014, 11.78], [0.268, 4.088, 5.753], [0.856, 7.983, 5.855], [8.274, 4.885, 23.534], [9.313, 8.212, 19.923], [1.73, 3.132, 23.158], [6.757, 8.31, 19.593], [8.272, 1.386, 23.53], [0.258, 10.134, 21.773], [9.644, 8.383, 22.059], [4.054, 1.357, 19.924], [9.56, 1.818, 19.789], [0.256, 3.135, 21.771], [5.398, 8.409, 17.91], [1.618, 3.577, 17.8], [9.288, 4.907, 19.963], [2.981, 10.14, 21.575], [4.161, 8.424, 19.738], [1.73, 10.134, 23.16], [1.73, 6.632, 23.154], [6.981, 6.633, 23.162], [10.249, 1.52, 17.091], [2.772, 3.243, 19.397], [4.396, 8.385, 22.056], [2.798, 10.042, 19.414], [3.024, 8.385, 23.526], [7.868, 9.972, 19.553], [7.988, 6.599, 19.408], [4.794, 8.879, 15.831], [6.977, 3.133, 23.159], [9.682, 10.192, 18.604], [8.069, 3.216, 19.366], [7.89, 3.517, 16.043], [0.582, 1.384, 23.586], [1.728, 9.6, 17.663], [3.025, 4.883, 23.525], [9.644, 1.384, 22.059], [5.781, 9.594, 14.17], [5.833, 8.387, 23.587], [5.506, 3.132, 21.768], [8.168, 1.787, 15.138], [1.508, 1.249, 19.282], [9.379, 6.57, 17.917], [5.485, 1.345, 18.404], [2.983, 6.635, 21.57], [6.888, 1.289, 19.864], [5.509, 6.635, 21.772], [4.392, 1.383, 22.059], [0.583, 4.886, 23.584], [6.837, 10.183, 17.765], [8.232, 10.134, 21.575], [6.98, 10.134, 23.159], [9.642, 4.884, 22.059], [8.275, 8.384, 23.532], [5.328, 4.911, 17.882], [0.584, 8.381, 23.585], [2.796, 6.596, 19.466], [0.255, 8.25, 18.355], [7.583, 9.632, 14.984], [8.626, 5.167, 15.039], [6.982, 2.536, 17.702], [4.249, 6.642, 17.873], [8.231, 6.634, 21.576], [0.259, 6.633, 21.765], [5.832, 4.883, 23.583], [6.865, 7.007, 17.427], [1.615, 4.91, 19.907], [4.395, 4.883, 22.054], [5.83, 1.383, 23.585], [2.978, 3.129, 21.572], [3.023, 1.385, 23.534], [4.111, 4.885, 19.828], [8.228, 3.137, 21.575], [1.615, 8.385, 19.885], [5.511, 10.135, 21.766], [8.476, 6.929, 16.12], [9.128, 5.795, 13.122], [1.756, 2.297, 16.102], [10.108, 10.297, 14.744], [9.724, 8.642, 16.542], [6.152, 4.497, 16.165], [9.574, 7.516, 14.38], [0.268, 4.927, 18.38], [2.867, 9.745, 15.98], [4.37, 3.078, 18.002], [4.206, 10.28, 17.869], [8.721, 0.256, 16.288], [8.775, 0.086, 13.273], [1.411, 6.63, 17.977], [9.066, 3.869, 17.66], [0.983, 1.394, 12.007], [6.786, 4.896, 19.273], [2.897, 1.029, 14.799]]}, "structure_after_r2SCAN": {"cell_angstrom": [10.5, 10.5, 29.0], "elements": "O O O Si O O Si Si O O O O O O Si O O Si Si O O O Si O O Si Si Si Si O O O Si Si O O O O O O O O O Si O Si O O O O O O Si Si Si O Si O Si O Si O O Si O Si Si O O O O O O O Hf O O O Hf O O O Hf O O O O Hf Hf Hf O Hf Hf Hf O Hf Hf O Hf O Hf Hf O O O Hf Hf O O O O O Hf O O O Hf O O O Hf Hf O Hf O Hf Hf O O O O O O O O O Hf O O O O O O O Sc Sc Ag O O O O Sc Sc O O Sc Sc O O Ag O O", "tags": "001010111011001110000110000011110101011110001100110011000111111100001100212122211211121222112121112111212212211112122212222121111112221122221212111111111111111111", "positions_angstrom": [[1.993, 1.491, 9.008], [4.124, 2.274, 7.611], [2.059, 8.675, 12.314], [9.264, 4.665, 6.086], [8.344, 8.993, 10.184], [5.684, 2.677, 5.579], [4.896, 9.519, 9.565], [3.644, 4.141, 11.412], [8.19, 0.968, 10.405], [8.797, 4.752, 7.641], [7.144, 9.19, 12.437], [0.781, 5.754, 9.836], [2.145, 7.383, 8.071], [10.11, 0.345, 8.763], [6.618, 4.744, 11.092], [10.196, 9.722, 11.972], [3.43, 3.424, 9.964], [0.971, 0.713, 8.0], [4.201, 2.12, 6.005], [4.209, 0.537, 5.643], [8.827, 8.846, 6.096], [3.682, 3.086, 12.655], [8.683, 10.359, 9.34], [0.707, 1.694, 6.718], [6.186, 9.282, 6.076], [2.077, 8.446, 6.838], [9.853, 7.606, 6.406], [4.667, 9.713, 6.464], [3.785, 1.651, 13.381], [4.536, 8.997, 12.784], [6.786, 4.723, 9.44], [7.034, 3.209, 11.536], [0.854, 7.152, 9.036], [8.399, 2.446, 11.07], [7.365, 2.613, 7.71], [5.033, 4.951, 11.403], [4.688, 10.034, 8.052], [5.781, 8.147, 9.96], [0.263, 6.976, 12.048], [0.808, 8.416, 10.018], [3.006, 0.638, 12.329], [10.065, 7.369, 8.032], [2.804, 2.816, 5.432], [7.881, 3.848, 8.628], [3.472, 9.501, 10.316], [-0.013, 1.824, 18.48], [1.689, 9.894, 7.443], [1.978, 3.761, 7.709], [10.259, 4.647, 12.251], [7.527, 5.813, 11.888], [3.549, 8.567, 6.163], [7.71, 10.076, 8.099], [3.323, 9.56, 11.933], [0.839, 5.503, 11.451], [2.926, 2.761, 8.578], [8.186, 3.61, 5.413], [1.425, 3.113, 6.324], [5.931, -0.061, 10.438], [10.58, 9.35, 14.915], [9.218, 2.0, 12.383], [6.843, 9.085, 10.84], [1.658, 9.228, 15.01], [5.28, 1.1, 13.66], [0.644, 8.518, 11.607], [9.304, 6.249, 5.67], [7.235, 2.443, 6.088], [7.643, 9.903, 6.489], [7.726, 0.898, 5.797], [8.928, 3.299, 9.78], [2.386, 5.123, 11.742], [0.268, 4.088, 5.753], [0.856, 7.983, 5.855], [8.231, 5.568, 23.437], [9.305, 8.888, 19.825], [1.686, 3.815, 23.061], [6.755, 9.065, 19.52], [8.228, 2.068, 23.433], [0.215, 10.816, 21.676], [9.601, 9.065, 21.962], [4.035, 2.007, 19.829], [9.501, 2.502, 19.632], [0.213, 3.817, 21.674], [5.419, 9.041, 17.862], [1.479, 4.168, 17.716], [9.266, 5.611, 19.869], [2.938, 10.823, 21.478], [4.139, 9.089, 19.675], [1.687, 10.816, 23.063], [1.687, 7.314, 23.057], [6.938, 7.315, 23.065], [10.239, 2.103, 16.929], [2.662, 3.87, 19.304], [4.353, 9.068, 21.96], [2.789, 10.697, 19.329], [2.981, 9.068, 23.429], [7.895, 10.712, 19.424], [7.982, 7.34, 19.285], [4.826, 9.378, 15.8], [6.934, 3.815, 23.062], [9.75, 10.838, 18.555], [8.014, 3.966, 19.328], [7.751, 4.287, 16.043], [0.538, 2.067, 23.489], [1.757, 10.241, 17.59], [2.982, 5.565, 23.428], [9.601, 2.066, 21.962], [5.812, 9.773, 14.092], [5.79, 9.069, 23.49], [5.463, 3.815, 21.672], [7.868, 2.495, 15.325], [1.472, 1.905, 19.189], [9.404, 7.245, 17.793], [5.45, 2.024, 18.324], [2.94, 7.317, 21.474], [6.864, 1.999, 19.754], [5.466, 7.317, 21.675], [4.348, 2.065, 21.962], [0.54, 5.568, 23.487], [6.897, 10.977, 17.638], [8.189, 10.816, 21.478], [6.936, 10.816, 23.062], [9.599, 5.566, 21.962], [8.232, 9.066, 23.435], [5.276, 5.415, 17.849], [0.54, 9.063, 23.488], [2.807, 7.247, 19.37], [0.27, 8.91, 18.276], [7.653, 10.037, 14.821], [8.611, 5.841, 15.001], [6.682, 3.565, 17.774], [4.34, 7.271, 17.863], [8.188, 7.316, 21.479], [0.216, 7.315, 21.668], [5.789, 5.566, 23.486], [6.998, 7.875, 17.315], [1.579, 5.576, 19.794], [4.352, 5.566, 21.958], [5.787, 2.065, 23.488], [2.934, 3.811, 21.474], [2.98, 2.067, 23.437], [4.065, 5.492, 19.744], [8.185, 3.819, 21.478], [1.601, 9.044, 19.807], [5.468, 10.817, 21.669], [8.526, 7.7, 15.988], [9.09, 6.126, 13.063], [1.855, 2.924, 16.006], [10.104, 10.863, 14.463], [9.841, 9.323, 16.409], [6.064, 5.365, 16.065], [9.698, 8.143, 14.228], [0.232, 5.608, 18.27], [2.95, 10.325, 15.978], [4.173, 3.678, 17.868], [4.231, 10.906, 17.784], [8.722, 0.926, 16.047], [8.755, 0.054, 12.967], [1.448, 7.294, 17.873], [9.007, 4.495, 17.606], [0.897, 1.601, 12.36], [6.756, 5.694, 19.223], [2.995, 1.53, 14.8]]}, "run_times": ["melt and quench of 2 cells with the learned potential PET-MAD, 64 runs (162 atoms): 1,986 to 4,595 s each on 4 vCPUs (AMD EPYC, Intel Xeon).", "r²SCAN relaxation, 125 runs (162 atoms): 136 to 668 s each on 16 vCPUs (AMD EPYC, Intel Xeon).", "HSE06 single point, 4 runs (162 atoms): 524 to 683 s each on 16 vCPUs (AMD EPYC)."]}